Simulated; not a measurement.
{"series": "Permittivity and gap: perovskite SrZrO₃ with 2 M for Zr and 1 O vacancy in 8 formula units, in the lowest arrangement found, stress-free", "what_changes": "M", "about": "These values are gathered from the members' own records, and the series may have further members that aren't given here. A pair of members is compared in the methods that have both. The methods disagree on it if two put it in opposite orders, each by more than any stated margin, and it's otherwise too close to tell if one is within that margin. Signs are counted likewise. A percentage is null where the mean size is within the margin. Agreement between methods doesn't show that they're right.", "quantities": [{"quantity": "1000 over the mean static permittivity", "methods_and_checks": ["DFT in VASP at 0 K, in small ordered cells, from structures that the learned potential PET-MAD proposed. Each functional has its own relaxations. A ferroelectric cell's permittivity is that of one frozen domain. So a dopant or strain that makes it more polar can lower it here, and yet raise it at room temperature, by bringing the Curie point nearer. No such permittivity has a check against measurements. Of the checks against measurements that bear on such cells, r²SCAN+rVV10 passed 2 and missed 1, as the members' records say. It missed the check of changes with doping and alloying. A doped cell is one arrangement in one shape of cell, either of which can decide the sign of a change."], "members": [{"member": "Er", "note": "As the cell repeats, its added Er atoms form endless rows of sites under 4 Å apart. By formal charges, its ions' shifts give a polarisation in µC/cm² of 3 in r²SCAN+rVV10, 3.2 in PBEsol and 3.3 in the LDA. Its own record lists a doubt.", "r²SCAN+rVV10": 33.0, "PBEsol": 30.3, "LDA": 33.7}, {"member": "Ga", "note": "As the cell repeats, its added Ga atoms form endless rows of sites under 4 Å apart. By formal charges, its ions' shifts give a polarisation in µC/cm² of 1 in r²SCAN+rVV10, 1.2 in PBEsol and 1.1 in the LDA. Its own record lists a doubt.", "r²SCAN+rVV10": 31.5, "PBEsol": 26.9, "LDA": 28.9}, {"member": "In", "note": "As the cell repeats, its added In atoms form endless rows of sites under 4 Å apart. By formal charges, its ions' shifts give a polarisation in µC/cm² of 2.8 in r²SCAN+rVV10, 2.9 in PBEsol and 3 in the LDA.", "r²SCAN+rVV10": 36.5, "PBEsol": 34.1, "LDA": 38.0}, {"member": "Sc", "note": "As the cell repeats, its added Sc atoms form endless rows of sites under 4 Å apart. By formal charges, its ions' shifts give a polarisation in µC/cm² of 2.1 in r²SCAN+rVV10, 2.3 in PBEsol and 2.4 in the LDA. Its own record lists a doubt.", "r²SCAN+rVV10": 34.1, "PBEsol": 31.7, "LDA": 35.6}, {"member": "Y", "note": "As the cell repeats, its added Y atoms form endless rows of sites under 4 Å apart. By formal charges, its ions' shifts give a polarisation in µC/cm² of 3.3 in r²SCAN+rVV10, 3.4 in PBEsol and 3.5 in the LDA. Its own record lists a doubt.", "r²SCAN+rVV10": 31.5, "PBEsol": 28.5, "LDA": 32.4}], "agreement": {"margin": 0.5, "all methods": {"on_each_member's_sign": {"agree": 5, "disagree": 0}, "on_each_pair's_order": {"agree": 9, "disagree": 0, "too_close_to_tell": 1}}, "PBEsol against r²SCAN+rVV10": {"on_each_member's_sign": {"agree": 5, "disagree": 0}, "on_each_pair's_order": {"agree": 9, "disagree": 0, "too_close_to_tell": 1}, "mean_difference": -3.02, "mean_absolute_difference_as_percent_of_the_mean_size": 9.1, "mean_absolute_difference_in_changes_between_members_as_percent_of_their_mean_size": 39.7}, "LDA against r²SCAN+rVV10": {"on_each_member's_sign": {"agree": 5, "disagree": 0}, "on_each_pair's_order": {"agree": 9, "disagree": 0, "too_close_to_tell": 1}, "mean_difference": 0.4, "mean_absolute_difference_as_percent_of_the_mean_size": 4.3, "mean_absolute_difference_in_changes_between_members_as_percent_of_their_mean_size": 71.4}}}, {"quantity": "the permittivity between fields of ±1 MV/cm along the most polarisable axis", "methods_and_checks": ["DFT in VASP at 0 K, in small ordered cells, from structures that the learned potential PET-MAD proposed. Each functional has its own relaxations. For such cells it has no check against measurements. A doped cell is one arrangement in one shape of cell, either of which can decide the sign of a change."], "members": [{"member": "Er", "note": "As the cell repeats, its added Er atoms form endless rows of sites under 4 Å apart. Its own record lists a doubt.", "r²SCAN+rVV10": 35.4, "PBEsol": 40.2, "LDA": 35.6}, {"member": "Ga", "note": "As the cell repeats, its added Ga atoms form endless rows of sites under 4 Å apart. Its own record lists a doubt.", "r²SCAN+rVV10": 33.6, "PBEsol": 37.2, "LDA": 33.1}, {"member": "In", "note": "As the cell repeats, its added In atoms form endless rows of sites under 4 Å apart.", "r²SCAN+rVV10": 30.5, "PBEsol": 33.6, "LDA": 29.7}, {"member": "Sc", "note": "As the cell repeats, its added Sc atoms form endless rows of sites under 4 Å apart. Its own record lists a doubt.", "r²SCAN+rVV10": 31.7, "PBEsol": 34.8, "LDA": 30.7}, {"member": "Y", "note": "As the cell repeats, its added Y atoms form endless rows of sites under 4 Å apart. Its own record lists a doubt.", "r²SCAN+rVV10": 38.4, "PBEsol": 44.1, "LDA": 38.4}], "agreement": {"margin": 1.2, "all methods": {"on_each_member's_sign": {"agree": 5, "disagree": 0}, "on_each_pair's_order": {"agree": 9, "disagree": 0, "too_close_to_tell": 1}}, "PBEsol against r²SCAN+rVV10": {"on_each_member's_sign": {"agree": 5, "disagree": 0}, "on_each_pair's_order": {"agree": 9, "disagree": 0, "too_close_to_tell": 1}, "mean_difference": 4.06, "mean_absolute_difference_as_percent_of_the_mean_size": 12.0, "mean_absolute_difference_in_changes_between_members_as_percent_of_their_mean_size": 35.4}, "LDA against r²SCAN+rVV10": {"on_each_member's_sign": {"agree": 5, "disagree": 0}, "on_each_pair's_order": {"agree": 9, "disagree": 0, "too_close_to_tell": 1}, "mean_difference": -0.42, "mean_absolute_difference_as_percent_of_the_mean_size": 1.5, "mean_absolute_difference_in_changes_between_members_as_percent_of_their_mean_size": 16.4}}}, {"quantity": "the gap, in eV", "methods_and_checks": ["DFT in VASP at 0 K, in small ordered cells, from structures that the learned potential PET-MAD proposed. Each functional has its own relaxations, but for the hybrids and any G₀W₀, which are on the r²SCAN+rVV10 structures. Of the checks against measurements that bear on such cells, HSE06 passed 1 and missed none, as the members' records say. A doped cell is one arrangement in one shape of cell, either of which can decide the sign of a change."], "members": [{"member": "Er", "note": "As the cell repeats, its added Er atoms form endless rows of sites under 4 Å apart. Its own record lists a doubt.", "r²SCAN+rVV10": 3.12, "PBEsol": 2.84, "LDA": 2.81, "HSE06": 4.28, "dielectric-dependent hybrid": 4.78}, {"member": "Ga", "note": "As the cell repeats, its added Ga atoms form endless rows of sites under 4 Å apart. Its own record lists a doubt.", "r²SCAN+rVV10": 3.56, "PBEsol": 3.12, "LDA": 3.24, "HSE06": 4.69, "dielectric-dependent hybrid": 5.15}, {"member": "In", "note": "As the cell repeats, its added In atoms form endless rows of sites under 4 Å apart.", "r²SCAN+rVV10": 2.78, "PBEsol": 2.44, "LDA": 2.47, "HSE06": 3.81, "dielectric-dependent hybrid": 4.27}, {"member": "Sc", "note": "As the cell repeats, its added Sc atoms form endless rows of sites under 4 Å apart. Its own record lists a doubt.", "r²SCAN+rVV10": 3.45, "PBEsol": 3.16, "LDA": 3.17, "HSE06": 4.58, "dielectric-dependent hybrid": 5.06}, {"member": "Y", "note": "As the cell repeats, its added Y atoms form endless rows of sites under 4 Å apart. Its own record lists a doubt.", "r²SCAN+rVV10": 3.11, "PBEsol": 2.85, "LDA": 2.82, "HSE06": 4.26, "dielectric-dependent hybrid": 4.76}], "agreement": {"margin": 0.02, "all methods": {"on_each_member's_sign": {"agree": 5, "disagree": 0}, "on_each_pair's_order": {"agree": 8, "disagree": 1, "too_close_to_tell": 1}}, "PBEsol against r²SCAN+rVV10": {"on_each_member's_sign": {"agree": 5, "disagree": 0}, "on_each_pair's_order": {"agree": 8, "disagree": 1, "too_close_to_tell": 1}, "mean_difference": -0.322, "mean_absolute_difference_as_percent_of_the_mean_size": 10.0, "mean_absolute_difference_in_changes_between_members_as_percent_of_their_mean_size": 22.1}, "LDA against r²SCAN+rVV10": {"on_each_member's_sign": {"agree": 5, "disagree": 0}, "on_each_pair's_order": {"agree": 9, "disagree": 0, "too_close_to_tell": 1}, "mean_difference": -0.302, "mean_absolute_difference_as_percent_of_the_mean_size": 9.4, "mean_absolute_difference_in_changes_between_members_as_percent_of_their_mean_size": 5.3}, "HSE06 against r²SCAN+rVV10": {"on_each_member's_sign": {"agree": 5, "disagree": 0}, "on_each_pair's_order": {"agree": 9, "disagree": 0, "too_close_to_tell": 1}, "mean_difference": 1.12, "mean_absolute_difference_as_percent_of_the_mean_size": 35.0, "mean_absolute_difference_in_changes_between_members_as_percent_of_their_mean_size": 14.7}, "dielectric-dependent hybrid against r²SCAN+rVV10": {"on_each_member's_sign": {"agree": 5, "disagree": 0}, "on_each_pair's_order": {"agree": 9, "disagree": 0, "too_close_to_tell": 1}, "mean_difference": 1.6, "mean_absolute_difference_as_percent_of_the_mean_size": 49.9, "mean_absolute_difference_in_changes_between_members_as_percent_of_their_mean_size": 21.1}}}]}